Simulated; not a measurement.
{"material": "Ruddlesden–Popper Ca₃Zr₂O₇, as a (001) film at −2% biaxial strain", "wanted": "its permittivity, soft modes and gap, as a capacitor's dielectric", "series": ["Ruddlesden–Popper A₃Zr₂O₇, as a (001) film at −2% biaxial strain: A changes", "Ruddlesden–Popper Ca₃M₂O₇, as a (001) film at −2% biaxial strain: M changes", "Ruddlesden–Popper Caₙ₊₁ZrₙO₃ₙ₊₁, as a (001) film at −2% biaxial strain: n changes", "Ruddlesden–Popper Ca₃Zr₂O₇, as a (001) film under biaxial strain: the strain changes"], "method": "Plane-wave PAW DFT in VASP 6.6.1 (a patched build, r10 and r13), at 0 K and without spin, in a neutral periodic cell, Ca₆Zr₄O₁₄. It has a cutoff of 600 eV, mostly the GW potentials, a correction for Pulay stress, and 16 k-points, moved a quarter of a step off Γ. The learned potential PET-MAD searched for distortions from 33 shaken starts, and PBEsol relaxed its lowest minimum. Each functional relaxed the atoms and the lattice itself, and went on downhill wherever a vibration at Γ was unstable, alone or with a strain, whose stiffness was taken from the learned potential. So only distortions with this cell's period were tried. The film is a bulk cell with no surfaces, which can stretch and shear out of its plane. Its strain is counted from the stress-free cell's lattice in the same functional, made tetragonal at its own volume, and is positive in tension. Force constants are by central differences: along all 69 directions in PBEsol, and along the soft and polar ones (12 in r²SCAN+rVV10 and 13 in the LDA) in the others, with PBEsol's between the rest. Optical permittivities and Born charges are by perturbation theory, which VASP doesn't have for meta-GGAs. So each permittivity that is labelled r²SCAN+rVV10 has that functional's structure and forces, but PBEsol's optical part and Born charges on that structure. For fields of 1 MV/cm, the atoms are relaxed at fixed strain under the field's forces on their zero-field Born charges, with the symmetry that the field leaves. Gaps are on a finer mesh through Γ. A hybrid's is for the r²SCAN+rVV10 structure, as PBEsol's gap there plus the hybrid's change from it on a coarse mesh. The dielectric-dependent hybrid is PBE0 with its share of exact exchange set to 1 over PBEsol's mean optical permittivity there. In the LDA the force constants and the relaxations in a field have a real-space grid twice as fine as the structure's, since the force on Zr is sensitive to it.", "definitions": "Permittivities are relative and at fixed strain, for one domain with classical ions at 0 K, and have no part from moving walls, hopping defects or carriers. a, b and c are the conventional axes of the ideal Ruddlesden–Popper structure, as this cell deforms them. Where it shears them, values along a, b and c are along the three perpendicular directions that lie nearest to them. A mean is a third of the trace. A numerical range is for every force constant being 0.1 eV/Å² stiffer or softer, and a permittivity is given as over a value where a direction that carries a dipole is too flat to resolve. The permittivity between two fields is the change in electric displacement over the change in field, each applied to the relaxed cell. An axis's soft mode is the lowest transverse vibration that gives at least a tenth of the ions' permittivity along it, or else the one that gives most. Where several give about a tenth, a slight change in the forces can change which that is. Even with no strain, a film's plane can split equal vibrations, and so their share. A negative frequency is an imaginary one. A polar distortion is one that allows a polarisation which the ions on their ideal sites wouldn't, and may be only a dopant's off-centring. Shifts are from the nearest ideal sites, less the anions' mean shift. Their polarisation has no part from the electrons, and includes that of the atoms that move around a dopant or vacancy, which isn't ferroelectricity. Space groups hold within 0.012 Å, and coordinations are Hoppe's effective ones. A cell's framework is the bonds of the cations on Zr's sites, up to 1.3 times each one's mean length. The cell counts as its phase while it keeps most of the ideal framework's bonds, gains few others, and keeps roughly its shape, so it may be tilted, distorted, or rebuilt around a dopant.", "known_errors": ["Against measurements, where the first method is judged by marks that were set beforehand. In these checks alone, a cell with any polar distortion counts as having a 1/ε of 0, since none of the measured crystals is ferroelectric.", "1/ε of zirconates, hafnates, scandates and like perovskites at room temperature, in r²SCAN+rVV10, PBEsol and the LDA: 22 values are off by a mean 10%, 13% and 11%, or with signs −2.5%, −8% and −2.3% (mark 20%). That passes.", "1/ε between undoped oxides or their axes, in r²SCAN+rVV10, PBEsol and the LDA: 20 changes are off by 23%, 24% and 26% of their mean size (mark 50%); the sign is right in 20, 20 and 20 of 20 (mark 80%). That passes. Scored again afterwards, with each polar cell's own permittivity: 20 changes are off by 24%, 26% and 26% of their mean size; the sign is right in 20, 19 and 20 of 20.", "Anatase's soft mode under strain, with no measurement on strained rutile, in r²SCAN+rVV10, PBEsol and the LDA: 3 changes are off by 113%, 121% and 62% of their mean size (mark 50%); the sign is right in 3, 3 and 3 of 3 (mark 100%). That misses.", "The permittivity in a field has no check against measurements for such oxides.", "Undoped oxides' soft modes at room temperature, in r²SCAN+rVV10, PBEsol and the LDA: 11 values are off by a mean 17%, 27% and 15%, or with signs −14%, −27% and −9% (mark 15%). That misses.", "Lattice constants from rutile to RuO₂, IrO₂ and SnO₂, in r²SCAN+rVV10, PBEsol and the LDA: 6 changes are off by 10%, 17% and 16% of their mean size (mark 20%); the sign is right in 6, 6 and 6 of 6 (mark 100%). That passes.", "Undoped oxides' lattice constants at room temperature, in r²SCAN+rVV10, PBEsol and the LDA: 12 values are off by a mean 0.2%, 0.3% and 1.2%, or with signs −0.2%, −0.3% and −1.2% (mark 0.5%). That passes.", "Undoped oxides' optical permittivity, which for the first method is PBEsol's on its structure, in r²SCAN+rVV10, PBEsol and the LDA: 7 values are off by a mean 15%, 16% and 15%, or with signs 15%, 16% and 15% (mark 10%). That misses.", "Undoped oxides' gaps, mostly optical ones, in HSE06, the dielectric-dependent hybrid, r²SCAN+rVV10, PBEsol and the LDA: 18 values are off by a mean 8%, 6%, 29%, 42% and 40%, or with signs −2.6%, 3.0%, −29%, −42% and −40% (mark 10%); 11 changes are off by 38%, 20%, 38%, 48% and 43% of their mean size (mark 50%); the sign is right in 10, 11, 10, 9 and 10 of 11 (mark 80%). That passes.", "A ferroelectric cell's permittivity is that of one frozen domain. So a dopant or strain that makes it more polar can lower it here, and yet raise it at room temperature, by bringing the Curie point nearer. No such permittivity has a check against measurements.", "A finer k-mesh moved a soft mode's force constant by up to 0.1 eV/Å² in rutile, anatase and SrTiO₃, which is about 3% of a permittivity of 100, and 30% of one of 1,000. Equivalent axes can differ by as much. Four cases were repeated whole on finer meshes, which moved their gaps by under 1%.", "In the first 63 repeats in Quantum ESPRESSO, with other potentials, PBEsol's 1/ε differed by a median 3%. Soft crystals differed more: KTaO₃'s permittivity was about 330 here and 2,500 there, and BaO's 109 and 75.", "The learned potential slightly favours polar forms. Of the first 135 cells that were searched again from another seed, two ended lower, by 1 and 4 meV per formula unit. "], "static_permittivity_normal_to_the_film": {"r²SCAN+rVV10": 26.7, "PBEsol": 30.3, "LDA": 32.2}, "static_permittivity_along_a_b_c": {"r²SCAN+rVV10": [24.9, 24.9, 26.7], "PBEsol": [27.2, 27.2, 30.3], "LDA": [25.8, 25.8, 32.2]}, "mean_static_permittivity": {"r²SCAN+rVV10": 25.5, "PBEsol": 28.3, "LDA": 27.9}, "optical_permittivity_along_a_b_c": {"PBEsol on the r²SCAN+rVV10 structure": [4.41, 4.41, 4.32], "PBEsol": [4.41, 4.41, 4.32], "LDA": [4.43, 4.43, 4.34]}, "normal to the film": {"static_permittivity's_numerical_range": {"r²SCAN+rVV10": [25.1, 28.8], "PBEsol": [28.0, 33.7], "LDA": [29.1, 36.9]}, "permittivity_between_fields_of_±1_MV_per_cm": {"r²SCAN+rVV10": 26.7, "PBEsol": 30.3, "LDA": 31.9}, "polarisation_gained_in_each_field_uC_per_cm2": {"r²SCAN+rVV10": [2.27, 2.27], "PBEsol": [2.59, 2.59], "LDA": [2.74, 2.74]}, "energy_stored_in_each_field_J_per_cm3": {"r²SCAN+rVV10": [1.13, 1.13], "PBEsol": [1.3, 1.3], "LDA": [1.36, 1.36]}}, "soft_mode_along_a_b_c_per_cm": {"r²SCAN+rVV10": [99, 99, 87], "PBEsol": [90, 90, 79], "LDA": [90, 90, 75]}, "its_share_of_the_ions'_permittivity": {"r²SCAN+rVV10": [0.17, 0.17, 0.37], "PBEsol": [0.19, 0.19, 0.44], "LDA": [0.2, 0.2, 0.52]}, "the_cell's_lowest_and_highest_optical_vibration_per_cm": {"PBEsol": [79, 777]}, "gap_eV": {"r²SCAN+rVV10": 4.66, "PBEsol": 4.1, "LDA": 4.11, "HSE06": 5.78, "dielectric-dependent hybrid": 6.32}, "dielectric-dependent_hybrid's_share_of_exact_exchange": 0.228, "space_group": {"r²SCAN+rVV10": "Cmc2_1, with a polar distortion", "PBEsol": "Cmc2_1, with a polar distortion", "LDA": "Cmc2_1, with a polar distortion"}, "a_b_c_A": {"r²SCAN+rVV10": [3.95, 3.95, 20.119], "PBEsol": [3.942, 3.942, 20.066], "LDA": [3.907, 3.907, 19.852]}, "angles_deg": {"r²SCAN+rVV10": [90.0, 90.0, 90.0], "PBEsol": [90.0, 90.0, 90.0], "LDA": [90.0, 90.0, 90.0]}, "volume_per_formula_unit_A3": {"r²SCAN+rVV10": 156.97, "PBEsol": 155.92, "LDA": 151.48}, "mean_polar_shift_of_Zr_along_a_b_c_A": {"r²SCAN+rVV10": [0.032, -0.032, 0.0], "PBEsol": [0.034, -0.034, 0.0], "LDA": [0.034, -0.034, 0.0]}, "polarisation_of_the_ions'_shifts_by_formal_charges_uC_per_cm2": {"r²SCAN+rVV10": 12.3, "PBEsol": 12.9, "LDA": 13.5}, "mean_angle_at_the_anions_that_join_octahedra_deg": {"r²SCAN+rVV10": 144.9, "PBEsol": 144.7, "LDA": 144.0}, "as_a_film": {"normal_along_a_b_c": [0.0, 0.0, 1.0], "mean_stress_in_the_plane_GPa": {"r²SCAN+rVV10": -5.8, "PBEsol": -5.6, "LDA": -6.0}, "energy_over_the_stress-free_cell_meV_per_formula_unit": {"r²SCAN+rVV10": 149.4, "PBEsol": 142.4, "LDA": 155.7}}, "what_explains_them_in_r²SCAN+rVV10": {"by_element": {"Ca": {"mean_bond_A": 2.355, "shortest_bond_A": 2.254, "coordination": 5.3, "largest_shift_A": 0.39, "mean_PBEsol_born_charge_along_a_b_c_e": [2.36, 2.36, 2.5]}, "Zr": {"mean_bond_A": 2.083, "shortest_bond_A": 2.057, "coordination": 6.0, "largest_shift_A": 0.12, "mean_PBEsol_born_charge_along_a_b_c_e": [5.81, 5.81, 5.17]}, "O": {"largest_shift_A": 0.71, "mean_PBEsol_born_charge_along_a_b_c_e": [-2.67, -2.67, -2.55]}}, "framework's_bonds": {"ideal": 24, "lost": 0, "new": 0}, "valence_edge": {"over_the_mean_potential_at_the_oxygen_cores_eV": 121.35, "elements'_shares": {"O": 0.95}}, "conduction_edge": {"over_the_mean_potential_at_the_oxygen_cores_eV": 126.01, "elements'_shares": {"Zr": 0.77, "Ca": 0.15, "O": 0.08}}}, "changes": {"from": "Ruddlesden–Popper Ca₃Zr₂O₇, as a (001) film at 0% biaxial strain", "1000 over the static permittivity normal to the film": {"r²SCAN+rVV10": -8.5, "PBEsol": -9.3, "LDA": -11.5, "methods_agree_on_the_sign": "yes"}, "1000 over the mean static permittivity": {"r²SCAN+rVV10": -0.8, "PBEsol": -1.4, "LDA": -3.7, "methods_agree_on_the_sign": "yes"}, "the permittivity between fields of ±1 MV/cm normal to the film": {"r²SCAN+rVV10": 5.0, "PBEsol": 6.6, "LDA": 8.4, "methods_agree_on_the_sign": "yes"}, "the gap, in eV": {"r²SCAN+rVV10": 0.11, "PBEsol": 0.1, "LDA": 0.1, "HSE06": 0.11, "dielectric-dependent hybrid": 0.1, "methods_agree_on_the_sign": "yes"}}, "r²SCAN+rVV10_structure": {"cell_A": [[3.95, 3.95, 0.0], [3.95, -3.95, 0.0], [-1.975, -1.975, -10.06]], "fractional_positions": {"Ca": "0.1853 0.5502 0.3878; 0.9931 0.4524 0.0000; 0.7025 0.0502 0.3878; 0.3147 0.0502 0.6122; 0.5069 0.9524 0.0000; 0.7975 0.5502 0.6122", "Zr": "0.3984 0.5003 0.7981; 0.1016 0.0003 0.2019; 0.8997 0.0003 0.7981; 0.6003 0.5003 0.2019", "O": "0.0704 0.3054 0.7559; 0.1855 0.8054 0.7559; 0.3938 0.4596 0.5985; 0.3145 0.3054 0.2441; 0.6107 0.1887 0.8416; 0.1062 0.9596 0.4015; 0.7046 0.9596 0.5985; 0.1027 0.0391 0.0000; 0.4296 0.8054 0.2441; 0.7309 0.6887 0.8416; 0.8893 0.6887 0.1584; 0.7691 0.1887 0.1584; 0.7954 0.4596 0.4015; 0.3973 0.5391 0.0000"}}, "run_times": ["a search with the learned potential PET-MAD, 2 runs (24 atoms): 111 to 125 s each on 16 vCPUs (AMD EPYC).", "PBEsol relaxation in VASP, 4 runs (24 atoms): 153 to 248 s each on 16 vCPUs (AMD EPYC, Intel Xeon).", "PBEsol forces on displaced atoms in VASP, 8 runs (24 atoms): 522 to 1,161 s each on 16 vCPUs (AMD EPYC, Intel Xeon).", "r²SCAN+rVV10 relaxation in VASP, 2 runs (24 atoms): 949 to 1,107 s each on 16 vCPUs (AMD EPYC).", "PBEsol permittivity and Born charges by perturbation theory in VASP, 3 runs (24 atoms): 1,164 to 1,459 s each on 16 vCPUs (AMD EPYC, Intel Xeon).", "r²SCAN+rVV10 forces on displaced atoms in VASP, 8 runs (24 atoms): 566 to 1,127 s each on 16 vCPUs (AMD EPYC, Intel Xeon).", "r²SCAN+rVV10 relaxation under constant forces in VASP (24 atoms): 1,030 s on 16 vCPUs (Intel Xeon).", "r²SCAN+rVV10 levels on a fine mesh in VASP (24 atoms): 234 s on 16 vCPUs (AMD EPYC).", "PBEsol relaxation under constant forces in VASP (24 atoms): 230 s on 16 vCPUs (Intel Xeon).", "PBEsol levels on a fine mesh in VASP, 3 runs (24 atoms): 119 to 214 s each on 16 vCPUs (AMD EPYC, Intel Xeon).", "LDA relaxation in VASP, 2 runs (24 atoms): 191 to 258 s each on 16 vCPUs (AMD EPYC, Intel Xeon).", "LDA forces on displaced atoms in VASP, 4 runs (24 atoms): 165 to 799 s each on 16 vCPUs (AMD EPYC, Intel Xeon).", "LDA permittivity and Born charges by perturbation theory in VASP (24 atoms): 1,011 s on 16 vCPUs (AMD EPYC).", "LDA relaxation under constant forces in VASP (24 atoms): 354 s on 16 vCPUs (AMD EPYC).", "LDA levels on a fine mesh in VASP (24 atoms): 171 s on 16 vCPUs (AMD EPYC).", "HSE06 single point in VASP, 2 runs (24 atoms): 766 to 860 s each on 32 vCPUs (AMD EPYC).", "dielectric-dependent hybrid single point in VASP (24 atoms): 614 s on 32 vCPUs (AMD EPYC)."]}